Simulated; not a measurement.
{"reaction": "SeH(NEt2) → Se + HNEt2", "what": "Reductive elimination of H–NEt2 from (diethylamido)hydridoselenium, in the gas", "ligands": {"NEt2": "diethylamido"}, "about": "Each species is calculated as one uncharged molecule in vacuum, in its lowest form found, whatever its form in a real solid, liquid or vapour. Molecules are chosen to fill series, and some have never been made.", "series": ["Reductive elimination of H–NEt2 from MH(NEt2), in the gas", "Reductive elimination of H–X from SeHX, in the gas"], "method": {"program": "The DFT code, in Gaussian basis sets, with all electrons and scalar relativity (X2C).", "structures": "Shapes, conformers and spins were searched with the learned potential OrbMol-v2. The lowest few of each spin were then relaxed in PBE0-D3(BJ), which also gave the harmonic vibrations. That used x2c-TZVPPall on C and H, and the energies' basis on other atoms.", "energies": "Single points on those structures, each with a search for lower electronic states, in x2c-TZVPPall (quadruple zeta from K on) with added diffuse functions, and with no counterpoise correction. Open shells are unrestricted, and so is a singlet where that lowers it. Each species has the spin that is lowest in ωB97M-V, which is the main method. ωB97M(2) is a double hybrid.", "CCSD(T)": "On restricted Hartree–Fock orbitals, in x2c-TZVPPall, plus MP2's change on going to x2c-QZVPPall with added diffuse functions. Hf to Hg instead have cc-pwCVTZ-PP and cc-pwCVQZ-PP, with core potentials. The valence is correlated, with any shells just under it, and the rest is frozen. It isn't extrapolated to a complete basis.", "thermal_terms": "An ideal gas at 1 bar, of rigid rotors with PBE0-D3(BJ)'s unscaled harmonic vibrations. The entropy of modes under about 100 cm⁻¹ is damped by Grimme's formula. Only one conformer counts, so entropies and free energies of floppy molecules are rough. All the methods share these terms, and the spin–orbit shift.", "charges_and_bond_orders": "Intrinsic charges and spin populations come from the DFT code's own form of intrinsic atomic orbitals, and bond orders are Wiberg–Mayer indices in similar orbitals.", "spin_orbit_coupling": "Only degenerate radicals' first-order lowering is counted, from their PBE0 orbitals, or for a free atom from the DFT code's built-in PBE atom."}, "check_against_measurements": "This reaction counts as unchecked, as the check had too few cases like it. On 16 measured enthalpies of reductive elimination (of H2, CH4, SiH4 or a halogen, mostly from groups 13 and 14), ωB97M-V is off by a mean of 11 kJ/mol (3.7%), and passes the marks that were set beforehand.", "check_of_the_search": "Of 139 random reactions that were searched again, with 2.5 times the effort and other random starts, 0 of 263 species and 2 of 32 saddles came out over 4 kJ/mol lower. The largest fall in a barrier was 41 kJ/mol (13%). The reaction enthalpies moved by a mean of 0.1 kJ/mol (0.04%). That leaves out 1 whose repeat hadn't ended.", "products_less_reactants": {"enthalpy_at_298_K_kJ_per_mol": {"ωB97M-V": 116.7, "PBE0-D3(BJ)": 128.1, "r²SCAN-D4": 129.0, "ωB97M(2)": 128.0, "CCSD(T)": 121.3}, "agreement": "The 5 values agree on its sign. They span 12 kJ/mol, or 11% of ωB97M-V's.", "its_parts_kJ_per_mol": {"ωB97M-V electronic energy": 119.2, "spin–orbit shift": -12.1, "PBE0-D3(BJ) zero-point energy": 7.8, "heating to 298 K": 1.9}, "PBE0-D3(BJ)_entropy_at_298_K_J_per_mol_K": 132, "ωB97M-V_Gibbs_energy_at_1_bar_kJ_per_mol": {"298 K": 77, "500 K": 51, "700 K": 24}, "D3(BJ)_dispersion's_part_of_PBE0's_value_kJ_per_mol": 12.1}, "barrier": {"path": "One step, in the reactant's spin, in which a hydrogen moves from the centre to the ligand, which leaves. No other mechanism was searched, and one may be faster. No saddle in the product's spin was searched, nor the crossing to it, so the real rate may be higher or lower by powers of ten.", "search": "It's the lowest found in 32 tries with the learned potential OrbMol-v2, refined in PBE0-D3(BJ). Only the potential's own saddle, which lies close by, was followed downhill to both sides.", "check_against_measurements": "This reaction counts as unchecked, as the check had too few cases like it. A check on 9 measured activation energies (of β-hydride elimination from alkyls of B, Al and Ga, and of the decay of SiH4, Si2H6 and GeH4) missed its marks, as only 5 gave a saddle in PBE0. With ωB97M-V added for such saddles, 9 of the same cases give one, and ωB97M-V is off by a mean of 10 kJ/mol (6.3%), and most on Si2H6, whose saddle lies under its products. Its changes between like molecules are 83% off, and too few are clear for a verdict.", "notes": ["The saddle is a singlet, and leads to products of that spin or to their complex. Reaching the triplet product needs a change of spin, and a saddle in that spin may lie lower."], "from_the_separate_reactants_to_the_saddle_without_tunnelling": {"enthalpy_at_298_K_kJ_per_mol": {"ωB97M-V": 139.1, "PBE0-D3(BJ)": 130.9, "r²SCAN-D4": 123.8, "ωB97M(2)": 136.3, "CCSD(T)": 132.1}, "agreement": "The 5 values agree on its sign. They span 15 kJ/mol, or 11% of ωB97M-V's.", "its_parts_kJ_per_mol": {"ωB97M-V electronic energy": 144.7, "spin–orbit shift": 0.0, "PBE0-D3(BJ) zero-point energy": -4.6, "heating to 298 K": -1.0}, "PBE0-D3(BJ)_entropy_at_298_K_J_per_mol_K": 0, "ωB97M-V_Gibbs_energy_at_1_bar_kJ_per_mol": {"298 K": 139, "500 K": 139, "700 K": 139}, "D3(BJ)_dispersion's_part_of_PBE0's_value_kJ_per_mol": -1.1}, "saddle_in_PBE0-D3(BJ)": {"imaginary_wavenumber_cm⁻¹": 1484, "breaking": [{"bond": "Se–H", "length_Å": 1.567, "order": 0.65}, {"bond": "Se–N", "length_Å": 1.994, "order": 0.94}], "forming": [{"bond": "N–H", "length_Å": 1.439, "order": 0.28}], "moving_hydrogen's_intrinsic_charge_e": 0.23, "centre's_intrinsic_charge_e": -0.2, "atoms_Å": "Se 0.000 0.000 0.000; H 0.090 1.429 -0.635; C 2.394 2.200 0.823; C 2.601 1.231 -0.319; N 1.382 0.964 -1.064; C 1.559 0.358 -2.374; C 2.166 -1.030 -2.362; H 3.347 2.408 1.310; H 1.979 3.142 0.460; H 1.712 1.784 1.565; H 3.307 1.660 -1.041; H 3.040 0.297 0.055; H 0.578 0.334 -2.851; H 2.187 1.046 -2.952; H 3.187 -1.026 -1.978; H 2.190 -1.438 -3.374; H 1.565 -1.701 -1.743"}}, "rates": {"method": "Transition-state theory for this one path, with no tunnelling or recrossing. It's capped where the step or its reverse would outrun the collisions of hard spheres 5 Å across. No saddle in the product's spin was searched, nor the crossing to it, so the real rate may be higher or lower by powers of ten. It's the forward rate alone, in the high-pressure limit, so a small molecule at a reactor's pressure can be far slower, and a surface far faster. The rates aren't checked against measurements, and an error of 10 kJ/mol changes one 8-fold at 300 °C. The methods share their entropies, whose error can be tenfold too, and isn't in the spread.", "200 °C": {"log10_of_the_rate_per_s": {"ωB97M-V": -2.3, "PBE0-D3(BJ)": -1.4, "r²SCAN-D4": -0.6, "ωB97M(2)": -2.0, "CCSD(T)": -1.6}, "spread_across_methods_in_powers_of_ten": 1.7, "in_ωB97M-V": {"set_by": "the saddle", "ΔH_kJ_per_mol": 138, "log10_of_the_prefactor_of_exp(−ΔH/RT)_per_s": 12.9}}, "300 °C": {"log10_of_the_rate_per_s": {"ωB97M-V": 0.4, "PBE0-D3(BJ)": 1.2, "r²SCAN-D4": 1.8, "ωB97M(2)": 0.7, "CCSD(T)": 1.1}, "spread_across_methods_in_powers_of_ten": 1.4, "in_ωB97M-V": {"set_by": "the saddle", "ΔH_kJ_per_mol": 138, "log10_of_the_prefactor_of_exp(−ΔH/RT)_per_s": 13.0}}, "400 °C": {"log10_of_the_rate_per_s": {"ωB97M-V": 2.4, "PBE0-D3(BJ)": 3.0, "r²SCAN-D4": 3.5, "ωB97M(2)": 2.6, "CCSD(T)": 2.9}, "spread_across_methods_in_powers_of_ten": 1.2, "in_ωB97M-V": {"set_by": "the saddle", "ΔH_kJ_per_mol": 137, "log10_of_the_prefactor_of_exp(−ΔH/RT)_per_s": 13.0}}}, "species": [{"species": "SeH(NEt2)", "name": "(diethylamido)hydridoselenium", "formula": "C4H11NSe", "spin": "singlet", "starts_relaxed": {"by the learned potential": 36, "by DFT, until clearly higher": 3}, "in_PBE0-D3(BJ)": {"bonds_to_the_centre": [{"ligand": "H", "count": 1, "distances_Å": {"Se–H": 1.487}, "bond_order": 0.94, "relaxed_force_constant_N_per_m": 302, "ligand's_intrinsic_charge_e": 0.02}, {"ligand": "NEt2", "count": 1, "distances_Å": {"Se–N": 1.846}, "bond_order": 0.96, "relaxed_force_constant_N_per_m": 277, "ligand's_intrinsic_charge_e": -0.16}], "angles_degrees": {"H–Se–N": [98]}, "centre's_charge_e": {"intrinsic": 0.14, "Bader": 0.45}, "dipole_moment_D": 1.37, "highest_filled_level_eV": -6.62, "orbital_gap_eV": 6.35, "zero_point_energy_kJ_per_mol": 384.7, "entropy_at_298_K_J_per_mol_K": 378, "strongest_harmonic_infrared_bands_[cm⁻¹,km/mol]": [[1400, 37], [2280, 55], [2954, 115], [3057, 67], [3132, 43]], "atoms_Å": "Se 0.000 0.000 0.000; H 0.119 1.459 -0.263; C 2.892 -0.495 1.387; C 2.770 0.005 -0.035; N 1.608 -0.522 -0.740; C 1.687 -0.293 -2.178; C 0.689 -1.101 -2.974; H 3.817 -0.124 1.833; H 2.058 -0.155 2.002; H 2.909 -1.585 1.407; H 2.782 1.108 -0.054; H 3.645 -0.325 -0.604; H 1.588 0.779 -2.417; H 2.700 -0.584 -2.475; H 0.804 -2.165 -2.761; H 0.849 -0.942 -4.042; H -0.336 -0.815 -2.738"}}, {"species": "Se", "name": "selenium atom", "formula": "Se", "spin": "triplet", "⟨S²⟩_in_ωB97M-V": 2.003, "spins_tried": ["singlet", "triplet"], "electronic_energies_of_other_low_spins_over_this_one_kJ_per_mol": {"broken-symmetry singlet (a mixture of spins, with ⟨S²⟩ = 1.01 in ωB97M-V)": {"ωB97M-V": 37.3, "PBE0-D3(BJ)": 37.9, "r²SCAN-D4": 34.9, "ωB97M(2)": 42.4}}, "in_PBE0-D3(BJ)": {"centre's_intrinsic_spin_population": 2.0, "dipole_moment_D": 0.0, "highest_filled_level_eV": -6.86, "orbital_gap_eV": 2.66, "zero_point_energy_kJ_per_mol": 0.0, "entropy_at_298_K_J_per_mol_K": 177, "atoms_Å": "Se 0.000 0.000 0.000"}}, {"species": "HNEt2", "name": "diethylamine", "formula": "C4H11N", "smiles": "CCNCC", "spin": "singlet"}], "run_times": ["search over shapes, conformers and spins, with the learned potential OrbMol-v2, 2 runs (16 to 17 atoms): 100 to 119 s each on 4 vCPUs (AMD EPYC).", "PBE0-D3(BJ) relaxations and vibrations, in the DFT code (17 atoms): 185 s on 8 vCPUs (AMD EPYC).", "single points in four functionals, with PBE0's charges and bond orders, in the DFT code, 2 runs (17 atoms): 96 to 170 s each on 8 vCPUs (AMD EPYC).", "PBE0-D3(BJ) relaxations and vibrations, in the DFT code, 2 runs (1 to 16 atoms): 22 to 40 s each on 4 vCPUs (AMD EPYC).", "single points in four functionals, with PBE0's charges and bond orders, in the DFT code, 3 runs (1 to 16 atoms): 11 to 66 s each on 4 vCPUs (AMD EPYC).", "CCSD(T) in a triple-zeta basis, and MP2 in a quadruple-zeta one, in the DFT code, 3 runs (16 to 17 atoms): 30 to 207 s each on 16 vCPUs (AMD EPYC).", "CCSD(T) in a triple-zeta basis, and MP2 in a quadruple-zeta one, in the DFT code (1 atoms): 7 s on 4 vCPUs (AMD EPYC).", "search for the saddle point, with the learned potential OrbMol-v2 (17 atoms): 294 s on 4 vCPUs (AMD EPYC).", "PBE0-D3(BJ) saddle search and vibrations, in the DFT code (17 atoms): 86 s on 8 vCPUs (AMD EPYC)."]}